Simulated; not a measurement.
{"material": "amorphous SiO₂/largely crystalline HfO₂ with an oxide layer of 75% Tb and 25% Mg", "family": "dipole layers between amorphous silica and largely crystalline hafnia", "design": {"dopant": "Tb", "codopant": "Mg", "share": 25}, "added_cations_1e14_per_cm2": {"Mg": 1.81, "Tb": 5.44}, "method": "Learned potentials made this structure. NEP89 quenched the two films, and PET-MAD relaxed them, and then, with every mass set to 25 u, melted the middle of the stack at 5000 K, held it at 3200 K for 4.5 ps, cooled it to 1400 K in 9 ps and then to 100 K, and relaxed it. r²SCAN in our DFT code at 500 eV (PAW, Γ point, dipole correction) then relaxed it for up to 12 steps, towards 0.12 eV/Å. Atoms tagged 0 stayed where the potentials put them, and those tagged 2 moved as one body. The undoped stacks' and crystalline oxides' values were calculated beforehand in our DFT code, with the same PAW files. A threshold shift is the vacuum step of a blank, which is the same stack with a layer of HfO₂, less this stack's. The learned potential is poor for open 4f shells, so it melted Y in place of Tb, and only the DFT relaxation tells the two apart. There Tb is trivalent, with its 4f electrons held in the core, so their levels are left out of the gap.", "check_against_measurements": "This method missed its check: for six elements, differences between mean shifts were 0.32 V off, where 0.25 was allowed and predicting no change gives 0.44. That supports a large change's direction, and not its size. The other quantities are unchecked. No measured shift was compared for Tb.", "limits": "There is no silicon channel, gate metal or fixed charge, and the layer was put at the interface by hand. The potentials have no explicit long-range electrostatics. PET-MAD's energies favour large dipoles more than r²SCAN's do, so it probably exaggerates differences between layers. The slab's free faces can set its gap. The melt's height is fixed by an assumed volume for each oxide, which the added thickness mostly repeats.", "note": "This is one small glass. Its step scatters from glass to glass by 0.6 to 1.2 V, depending on the layer, so only the mean of many is a prediction. A state's shares are as our DFT code divides it among the atoms, and another division would give other shares.", "caution": "Some of these results are doubtful; see the notes after them.", "zero_of_the_shifts": "The blank only adds HfO₂ to HfO₂, which should shift nothing, yet its vacuum step lies 0.26 ± 0.05 V from that of the stack with no layer, for an unknown cause. So the zero of these shifts is unsure by about that much, and those from the blank were mostly more negative than the measured ones.", "threshold_shift_of_all_cells_V": {"mean": -0.389, "standard_error": 0.071, "cells": 128, "mean_from_the_stack_with_no_layer": -0.124}, "r2SCAN": {"vacuum_step_hafnia_less_silica_eV": -1.069, "slab_gap_eV": 3.796, "highest_filled_state_shares": {"Si": 0.0, "O": 0.94, "Hf": 0.02, "Mg": 0.0, "Tb": 0.03}, "lowest_empty_state_shares": {"Si": 0.0, "O": 0.39, "Hf": 0.61, "Mg": 0.0, "Tb": 0.0}, "threshold_shift_V": 0.107, "largest_force_left_eV_per_angstrom": 0.133, "dopants": {"Mg": {"effective_coordination_number": 3.8, "oxygen_bond_angstrom": 1.991, "share_of_its_oxygens_on_Si": 0.88, "share_of_its_oxygens_on_Hf": 0.12}, "Tb": {"effective_coordination_number": 5.31, "oxygen_bond_angstrom": 2.287, "share_of_its_oxygens_on_Si": 0.46, "share_of_its_oxygens_on_Hf": 0.58}}, "Si_O_Si_bridges": 41, "oxygens_on_one_Si": 13, "O_O_bonds": 0}, "structure_from_the_learned_potentials": {"cell_angstrom": [10.5, 10.5, 29.0], "elements": "Si O Si O O Si Si O Si O O O O Si O Si O O O O Si O Si O O Si Si Si O O O O Si O O Si O O O Si O O O Si O Si O O O O O O O Si Si O O O O O O O Si Si Si O Si O O Si O O Hf Hf Hf Hf Hf O O O Hf Hf O Hf Hf O O O O O O Hf O O O O O O Hf Hf O Hf O O O O O O Hf O O O Hf O Hf O Hf Hf O O O O O Hf O Hf O O O O O Hf Hf O Hf Hf O O O O O O O O O Mg O Tb O Tb O O Tb Tb O Tb Tb O O O O Mg O", "tags": "1111001010010000000001011110000101010010101000101011001100011111111100112221222221112211211212121111121211121212221211212212121212211221211121221111111111111111111", "positions_angstrom": [[7.47, 4.881, 9.069], [0.12, 7.314, 14.773], [0.739, 2.087, 11.914], [10.333, 0.401, 14.959], [0.617, 8.298, 5.77], [5.634, 7.336, 8.45], [7.604, 6.83, 12.652], [6.863, 6.361, 8.9], [10.463, 7.352, 11.275], [8.092, 10.269, 7.846], [0.619, 5.64, 5.905], [5.059, 8.121, 9.722], [3.835, 1.949, 5.279], [0.667, 4.243, 6.736], [4.625, 6.351, 7.624], [8.202, 0.136, 6.252], [4.425, 3.103, 7.521], [7.179, 9.641, 5.44], [0.771, 4.534, 8.334], [8.822, 2.155, 8.48], [4.677, 1.736, 8.359], [6.644, 4.029, 10.149], [8.435, 2.931, 7.113], [2.479, 8.869, 9.539], [7.041, 9.579, 18.16], [6.303, 4.011, 11.761], [3.467, 3.049, 10.999], [1.352, 7.004, 6.366], [7.817, 1.752, 6.129], [5.42, 7.312, 5.278], [9.778, 3.491, 6.413], [10.037, 2.306, 13.103], [3.579, 0.453, 5.922], [8.899, 7.811, 16.462], [2.006, 3.444, 6.303], [3.682, 8.37, 10.532], [9.753, 10.49, 5.771], [1.272, 7.04, 7.999], [3.271, 6.865, 10.983], [5.799, 8.831, 5.844], [3.877, 9.446, 11.702], [2.869, 7.014, 5.817], [2.345, 2.452, 12.037], [7.788, 0.97, 8.894], [6.238, 1.427, 8.683], [0.658, 9.84, 6.267], [9.024, 4.971, 9.567], [2.009, 0.063, 5.713], [0.719, 5.821, 10.717], [0.725, 9.852, 7.876], [7.846, 0.598, 10.451], [0.126, 3.17, 10.735], [3.978, 0.544, 7.5], [3.627, 3.347, 6.125], [2.362, 5.607, 11.342], [0.694, 0.547, 11.58], [5.976, 8.555, 7.437], [4.214, 4.76, 5.526], [7.401, 4.099, 7.636], [2.257, 5.356, 12.882], [1.055, 7.959, 12.256], [3.935, 2.009, 9.826], [9.232, 6.676, 15.288], [0.052, 4.507, 9.794], [9.187, 1.293, 14.315], [7.031, 2.816, 12.503], [1.083, 8.516, 8.816], [8.16, 0.501, 13.312], [4.566, 9.791, 5.362], [4.319, 6.324, 6.022], [2.735, 4.365, 10.357], [4.704, 3.652, 11.852], [6.902, 4.381, 22.19], [9.49, 2.628, 23.289], [4.24, 9.63, 23.281], [2.417, 4.5, 17.73], [9.492, 9.628, 23.286], [8.343, 0.881, 23.714], [5.493, 6.129, 21.706], [2.772, 6.13, 21.901], [1.656, 4.381, 22.193], [5.456, 6.231, 19.563], [3.908, 5.922, 18.26], [0.184, 2.542, 19.584], [9.489, 6.127, 23.288], [5.534, 4.384, 23.665], [6.545, 2.091, 17.789], [9.457, 0.831, 20.027], [0.283, 7.883, 23.655], [4.221, 7.902, 19.865], [2.334, 7.985, 16.389], [1.656, 7.881, 22.185], [10.4, 8.203, 9.888], [8.342, 4.381, 23.717], [3.805, 0.944, 16.434], [0.283, 4.376, 23.662], [1.461, 7.945, 20.016], [9.083, 2.75, 18.418], [2.826, 1.156, 18.111], [3.99, 9.446, 15.496], [4.271, 0.73, 19.46], [6.905, 7.876, 22.186], [4.459, 7.567, 14.869], [2.769, 2.633, 21.905], [6.75, 0.867, 20.061], [3.816, 3.127, 18.541], [9.326, 5.204, 15.878], [0.245, 2.623, 21.707], [5.479, 2.494, 19.493], [8.024, 6.127, 21.895], [6.746, 7.792, 20.026], [5.49, 2.639, 21.705], [6.906, 0.881, 22.187], [2.769, 9.631, 21.893], [0.227, 9.76, 19.548], [5.532, 0.882, 23.654], [8.163, 0.857, 18.467], [5.417, 9.524, 19.427], [8.343, 7.874, 23.714], [9.502, 8.087, 19.591], [8.018, 2.632, 21.9], [3.093, 7.884, 23.712], [1.506, 0.989, 20.016], [4.24, 2.632, 23.291], [1.747, 9.809, 18.097], [1.654, 0.88, 22.187], [8.905, 5.771, 18.697], [3.092, 0.879, 23.712], [1.064, 4.382, 19.992], [0.242, 9.632, 21.701], [5.533, 7.881, 23.658], [2.772, 7.866, 18.326], [8.032, 7.73, 18.254], [3.092, 4.384, 23.722], [4.241, 6.131, 23.291], [0.067, 6.264, 19.611], [5.492, 9.626, 21.698], [4.399, 9.037, 17.633], [6.506, 6.384, 17.772], [6.276, 4.352, 19.93], [0.248, 6.126, 21.708], [1.326, 6.203, 18.074], [0.283, 0.876, 23.661], [8.015, 9.628, 21.904], [6.717, 5.499, 12.295], [1.924, 9.79, 12.427], [1.386, 2.641, 17.877], [0.392, 9.225, 16.041], [6.131, 4.08, 15.872], [5.991, 1.94, 15.546], [9.041, 6.868, 11.819], [7.994, 6.744, 14.228], [6.279, 10.126, 12.441], [2.223, 7.008, 14.288], [2.974, 4.949, 15.956], [4.993, 5.874, 16.1], [8.001, 4.206, 17.142], [6.795, 8.156, 12.338], [2.362, 9.436, 14.336], [8.25, 2.029, 15.463], [9.656, 10.118, 17.812], [8.491, 1.781, 11.806], [5.399, 10.495, 14.444]]}, "structure_after_r2SCAN": {"cell_angstrom": [10.5, 10.5, 29.0], "elements": "Si O Si O O Si Si O Si O O O O Si O Si O O O O Si O Si O O Si Si Si O O O O Si O O Si O O O Si O O O Si O Si O O O O O O O Si Si O O O O O O O Si Si Si O Si O O Si O O Hf Hf Hf Hf Hf O O O Hf Hf O Hf Hf O O O O O O Hf O O O O O O Hf Hf O Hf O O O O O O Hf O O O Hf O Hf O Hf Hf O O O O O Hf O Hf O O O O O Hf Hf O Hf Hf O O O O O O O O O Mg O Tb O Tb O O Tb Tb O Tb Tb O O O O Mg O", "tags": "1111001010010000000001011110000101010010101000101011001100011111111100112221222221112211211212121111121211121212221211212212121212211221211121221111111111111111111", "positions_angstrom": [[7.49, 4.89, 9.061], [0.574, 7.092, 14.473], [0.821, 2.093, 11.772], [10.664, -0.04, 14.222], [0.617, 8.298, 5.77], [5.634, 7.336, 8.45], [7.793, 6.816, 12.566], [6.863, 6.361, 8.9], [10.569, 7.347, 11.189], [8.092, 10.269, 7.846], [0.619, 5.64, 5.905], [5.096, 8.138, 9.721], [3.835, 1.949, 5.279], [0.667, 4.243, 6.736], [4.625, 6.351, 7.624], [8.202, 0.136, 6.252], [4.425, 3.103, 7.521], [7.179, 9.641, 5.44], [0.771, 4.534, 8.334], [8.822, 2.155, 8.48], [4.677, 1.736, 8.359], [6.764, 3.999, 10.195], [8.435, 2.931, 7.113], [2.508, 8.818, 9.478], [7.516, 9.71, 17.669], [6.362, 4.065, 11.789], [3.546, 3.057, 10.963], [1.352, 7.004, 6.366], [7.817, 1.752, 6.129], [5.42, 7.312, 5.278], [9.778, 3.491, 6.413], [10.18, 2.23, 13.012], [3.579, 0.453, 5.922], [9.433, 7.765, 16.124], [2.006, 3.444, 6.303], [3.692, 8.371, 10.498], [9.753, 10.49, 5.771], [1.272, 7.04, 7.999], [3.368, 6.85, 11.001], [5.799, 8.831, 5.844], [3.922, 9.482, 11.61], [2.869, 7.014, 5.817], [2.406, 2.47, 11.966], [7.788, 0.97, 8.894], [6.238, 1.427, 8.683], [0.658, 9.84, 6.267], [9.044, 5.02, 9.519], [2.009, 0.063, 5.713], [0.823, 5.841, 10.586], [0.725, 9.852, 7.876], [7.846, 0.643, 10.46], [0.137, 3.23, 10.71], [3.978, 0.544, 7.5], [3.627, 3.347, 6.125], [2.436, 5.562, 11.198], [0.772, 0.596, 11.297], [5.976, 8.555, 7.437], [4.214, 4.76, 5.526], [7.401, 4.099, 7.636], [2.3, 5.196, 12.703], [1.197, 8.001, 12.077], [3.997, 1.966, 9.841], [9.657, 6.555, 15.016], [0.054, 4.547, 9.764], [9.493, 1.014, 14.086], [7.106, 2.924, 12.628], [1.086, 8.517, 8.791], [8.189, 0.59, 13.209], [4.566, 9.791, 5.362], [4.319, 6.324, 6.022], [2.883, 4.352, 10.212], [4.781, 3.653, 11.834], [7.408, 4.5, 21.708], [9.996, 2.747, 22.806], [4.745, 9.75, 22.799], [2.904, 4.605, 17.261], [9.998, 9.747, 22.804], [8.849, 1.001, 23.232], [5.999, 6.248, 21.223], [3.277, 6.249, 21.419], [2.162, 4.5, 21.71], [5.949, 6.358, 19.107], [4.394, 5.996, 17.848], [0.656, 2.668, 19.101], [9.995, 6.246, 22.806], [6.039, 4.503, 23.183], [6.995, 2.243, 17.318], [9.954, 0.935, 19.422], [0.789, 8.002, 23.172], [4.734, 8.017, 19.444], [2.896, 7.94, 16.004], [2.162, 8.001, 21.703], [10.376, 8.21, 9.826], [8.847, 4.5, 23.234], [4.189, 1.002, 16.008], [0.788, 4.496, 23.18], [1.965, 8.033, 19.566], [9.536, 2.914, 18.003], [3.284, 1.281, 17.678], [4.352, 9.515, 15.14], [4.751, 0.83, 18.998], [7.411, 7.995, 21.704], [4.917, 7.684, 14.361], [3.275, 2.752, 21.423], [7.253, 0.982, 19.554], [4.276, 3.215, 18.082], [9.661, 5.089, 15.607], [0.75, 2.742, 21.224], [5.958, 2.568, 19.016], [8.529, 6.246, 21.412], [7.242, 7.932, 19.572], [5.996, 2.758, 21.223], [7.412, 1.0, 21.705], [3.274, 9.751, 21.411], [0.716, 9.877, 19.061], [6.038, 1.002, 23.171], [8.679, 0.995, 17.796], [5.931, 9.664, 18.967], [8.849, 7.993, 23.232], [10.019, 8.212, 19.192], [8.524, 2.752, 21.418], [3.598, 8.004, 23.23], [1.991, 1.107, 19.54], [4.745, 2.752, 22.809], [2.241, 9.871, 17.634], [2.159, 1.0, 21.705], [9.334, 5.927, 18.394], [3.598, 0.998, 23.23], [1.588, 4.494, 19.525], [0.747, 9.751, 21.219], [6.039, 8.0, 23.176], [3.291, 7.938, 17.936], [8.545, 7.914, 17.874], [3.598, 4.503, 23.24], [4.747, 6.25, 22.808], [0.564, 6.371, 19.162], [5.998, 9.746, 21.216], [4.902, 9.11, 17.204], [6.997, 6.529, 17.34], [6.787, 4.459, 19.382], [0.754, 6.245, 21.226], [1.791, 6.29, 17.612], [0.789, 0.995, 23.178], [8.521, 9.747, 21.422], [6.766, 5.557, 12.285], [1.862, 9.874, 12.38], [1.838, 2.76, 17.395], [0.878, 9.075, 15.67], [6.593, 4.167, 15.431], [6.586, 2.012, 14.935], [9.207, 6.722, 11.727], [8.275, 6.717, 14.108], [6.322, 10.058, 12.071], [2.714, 6.951, 13.945], [3.47, 5.108, 15.494], [5.528, 6.02, 15.637], [8.239, 4.411, 17.033], [7.081, 8.158, 12.16], [2.641, 9.472, 14.123], [8.802, 1.556, 15.494], [10.127, 10.095, 17.307], [8.523, 1.894, 11.774], [5.629, 10.606, 14.012]]}, "notes_on_the_results": {"known_limit": "Where our DFT code holds a lanthanide's 4f shell in the core, it uses pslibrary's PAW files with an added f projector. That projector was set by agreement with VASP, so a repeat in VASP isn't wholly independent. "}, "run_times": ["melt and quench of 2 cells with the learned potential PET-MAD, 64 runs (163 atoms): 2,876 to 5,284 s each on 4 vCPUs (AMD EPYC, Intel Xeon).", "r²SCAN relaxation in our DFT code, 128 runs (163 atoms): 132 to 1,214 s each on 16 vCPUs (AMD EPYC, Intel Xeon).", "HSE06 single point in our DFT code, 4 runs (163 atoms): 536 to 1,090 s each on 16 vCPUs (AMD EPYC, Intel Xeon)."]}